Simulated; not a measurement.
{"material": "amorphous SiO₂/largely crystalline HfO₂ with an oxide layer of 75% P and 25% Nd", "family": "dipole layers between amorphous silica and largely crystalline hafnia", "design": {"dopant": "P", "codopant": "Nd", "share": 25}, "added_cations_1e14_per_cm2": {"Nd": 1.81, "P": 5.44}, "method": "Learned potentials made this structure. NEP89 quenched the two films, and PET-MAD relaxed them, and then, with every mass set to 25 u, melted the middle of the stack at 5000 K, held it at 3200 K for 4.5 ps, cooled it to 1400 K in 9 ps and then to 100 K, and relaxed it. r²SCAN in our DFT code at 500 eV (PAW, Γ point, dipole correction) then relaxed it for up to 12 steps, towards 0.12 eV/Å. Atoms tagged 0 stayed where the potentials put them, and those tagged 2 moved as one body. The undoped stacks' and crystalline oxides' values were calculated beforehand in our DFT code, with the same PAW files. A threshold shift is the vacuum step of a blank, which is the same stack with a layer of HfO₂, less this stack's. The learned potential is poor for open 4f shells, so it melted La in place of Nd, and only the DFT relaxation tells the two apart. There Nd is trivalent, with its 4f electrons held in the core, so their levels are left out of the gap. In trials with P alone, no chain of bonds joined the silica to the hafnia in 3 of 16 cells. The shift of such a cell is that of two separate faces with the oxide between them, and not of a bonded gate stack.", "check_against_measurements": "This method missed its check: for six elements, differences between mean shifts were 0.32 V off, where 0.25 was allowed and predicting no change gives 0.44. That supports a large change's direction, and not its size. The other quantities are unchecked. No measured shift was compared for Nd. No measured shift was compared for P.", "limits": "There is no silicon channel, gate metal or fixed charge, and the layer was put at the interface by hand. The potentials have no explicit long-range electrostatics. PET-MAD's energies favour large dipoles more than r²SCAN's do, so it probably exaggerates differences between layers. The slab's free faces can set its gap. The melt's height is fixed by an assumed volume for each oxide, which the added thickness mostly repeats.", "note": "This is one small glass. Its step scatters from glass to glass by 0.6 to 1.2 V, depending on the layer, so only the mean of many is a prediction. A state's shares are as our DFT code divides it among the atoms, and another division would give other shares.", "caution": "Some of these results are doubtful; see the notes after them.", "zero_of_the_shifts": "The blank only adds HfO₂ to HfO₂, which should shift nothing, yet its vacuum step lies 0.26 ± 0.05 V from that of the stack with no layer, for an unknown cause. So the zero of these shifts is unsure by about that much, and those from the blank were mostly more negative than the measured ones.", "threshold_shift_of_all_cells_V": {"mean": -0.706, "standard_error": 0.099, "cells": 126, "mean_from_the_stack_with_no_layer": -0.432}, "r2SCAN": {"vacuum_step_hafnia_less_silica_eV": -1.985, "slab_gap_eV": 3.815, "highest_filled_state_shares": {"O": 0.96, "Si": 0.0, "Hf": 0.01, "P": 0.02, "Nd": 0.02}, "lowest_empty_state_shares": {"O": 0.39, "Si": 0.0, "Hf": 0.6, "P": 0.0, "Nd": 0.0}, "threshold_shift_V": 0.695, "largest_force_left_eV_per_angstrom": 0.085, "dopants": {"Nd": {"effective_coordination_number": 5.15, "oxygen_bond_angstrom": 2.368, "share_of_its_oxygens_on_Si": 0.0, "share_of_its_oxygens_on_Hf": 0.55}, "P": {"effective_coordination_number": 3.95, "oxygen_bond_angstrom": 1.535, "share_of_its_oxygens_on_Si": 0.08, "share_of_its_oxygens_on_Hf": 0.71}}, "Si_O_Si_bridges": 47, "oxygens_on_one_Si": 2, "O_O_bonds": 0}, "structure_from_the_learned_potentials": {"cell_angstrom": [10.5, 10.5, 30.0], "elements": "O Si O Si O O O Si Si Si Si O O O O O O O Si O O O O O O O O Si Si O O O Si Si Si Si O O O O O Si O Si Si O O Si O O O Si Si Si O O Si O O O O O O O O O O Si Si O O Si O O O Hf Hf O O O O Hf Hf O O Hf O O O Hf Hf O Hf O O O O O O Hf Hf Hf O Hf Hf O O O O O O O O O Hf Hf Hf O O O O Hf Hf O O O Hf O O Hf O Hf Hf O Hf O O O O Hf O O O O P P O O O O Nd O O O P O O O P P O O P O O Nd O O O O", "tags": "00011100100010000111001100100010110000110000111000011111110011111011111012211122112222122111112111222211121111111112222122222211112121212212222211111111111111111111111111", "positions_angstrom": [[5.39, 8.342, 5.828], [2.246, 3.444, 5.912], [2.34, 6.485, 7.896], [2.509, 10.231, 12.882], [8.975, 5.306, 10.53], [4.18, 9.016, 18.78], [1.194, 2.421, 5.194], [0.856, 8.887, 6.411], [7.925, 4.209, 10.014], [4.861, 2.137, 6.527], [2.404, 6.354, 6.267], [0.125, 1.775, 7.52], [9.521, 9.287, 10.642], [1.341, 10.381, 5.973], [5.27, 7.155, 8.144], [6.27, 3.005, 6.539], [5.158, 4.375, 8.387], [3.099, 4.218, 9.996], [1.741, 1.57, 10.912], [2.752, 4.795, 12.781], [3.773, 2.955, 5.62], [7.704, 4.504, 8.422], [5.854, 8.573, 16.754], [5.194, 4.277, 12.967], [3.962, 6.274, 5.898], [1.108, 8.76, 8.008], [2.484, 7.828, 10.209], [6.443, 4.4, 7.391], [5.823, 9.786, 6.442], [7.312, 9.922, 5.853], [7.45, 0.312, 10.299], [1.628, 7.661, 5.672], [4.137, 5.514, 13.075], [5.807, 3.396, 11.742], [0.986, 2.712, 8.5], [5.941, 8.342, 8.999], [6.418, 5.698, 6.399], [5.719, 9.681, 8.071], [2.856, 0.666, 11.607], [0.855, 9.948, 12.804], [4.353, 1.982, 8.078], [0.433, 1.247, 6.016], [5.031, 0.62, 5.968], [8.786, 10.09, 6.406], [10.15, 10.346, 11.734], [5.037, 8.527, 10.352], [3.319, 8.87, 12.532], [1.553, 7.498, 8.91], [9.752, 8.802, 6.143], [9.444, 0.815, 5.554], [1.853, 4.984, 5.577], [2.186, 4.329, 11.363], [10.451, 5.34, 9.943], [3.782, 7.98, 11.22], [0.332, 0.865, 10.702], [1.527, 2.91, 11.745], [7.876, 1.479, 11.356], [4.893, 2.669, 10.594], [0.121, 3.906, 9.147], [8.699, 10.322, 8.021], [7.518, 8.307, 9.328], [6.619, 4.513, 10.898], [4.354, 6.622, 11.916], [0.15, 6.73, 9.17], [2.075, 1.901, 9.391], [2.088, 3.343, 7.511], [1.039, 5.413, 11.108], [8.361, 9.699, 9.519], [4.259, 3.262, 9.195], [8.416, 2.695, 10.393], [6.729, 2.164, 12.281], [5.295, 6.881, 6.542], [4.516, 1.992, 19.447], [7.737, 0.341, 24.801], [7.409, 9.091, 22.988], [0.355, 5.001, 17.195], [6.35, 2.143, 20.097], [3.598, 6.726, 20.496], [10.178, 0.346, 24.75], [4.88, 9.097, 22.792], [8.944, 4.07, 17.485], [5.388, 5.581, 20.385], [1.046, 3.841, 23.277], [2.486, 3.84, 24.803], [4.927, 7.346, 24.75], [8.883, 5.591, 24.377], [1.135, 3.552, 21.146], [7.737, 3.841, 24.806], [2.16, 2.091, 22.989], [1.983, 5.386, 20.326], [9.013, 5.509, 20.682], [6.178, 3.878, 21.217], [3.758, 3.508, 18.035], [0.74, 8.342, 16.652], [2.487, 0.34, 24.803], [5.48, 4.286, 18.66], [8.972, 0.002, 20.684], [6.435, 0.382, 21.166], [7.409, 2.092, 22.99], [3.631, 5.59, 24.378], [3.632, 9.09, 24.377], [6.296, 3.842, 23.278], [7.198, 1.638, 18.467], [9.867, 1.873, 20.721], [7.398, 9.07, 20.769], [2.159, 9.091, 22.988], [2.193, 2.084, 18.916], [5.447, 6.933, 18.603], [0.994, 2.99, 17.022], [7.431, 5.707, 19.634], [1.794, 9.133, 19.378], [1.275, 7.504, 21.191], [3.694, 10.212, 16.389], [3.007, 0.584, 14.22], [2.951, 2.019, 20.847], [1.046, 0.341, 23.278], [8.883, 2.092, 24.378], [10.178, 3.846, 24.747], [10.132, 2.098, 22.793], [6.197, 7.455, 21.21], [7.738, 7.341, 24.802], [1.047, 7.341, 23.275], [8.882, 9.091, 24.377], [2.487, 7.34, 24.801], [10.131, 9.1, 22.791], [10.13, 5.6, 22.792], [3.199, 8.76, 20.778], [8.961, 7.717, 20.878], [2.226, 4.89, 18.387], [10.488, 9.068, 20.478], [2.159, 5.59, 22.988], [2.403, 9.162, 17.425], [6.296, 7.341, 23.277], [8.804, 2.084, 15.815], [6.296, 0.34, 23.276], [3.561, 4.101, 20.479], [7.41, 5.59, 22.991], [10.178, 7.346, 24.748], [0.955, 0.525, 21.165], [3.632, 2.09, 24.379], [4.882, 2.097, 22.794], [4.927, 3.845, 24.75], [4.928, 0.343, 24.749], [4.88, 5.6, 22.793], [3.269, 6.072, 15.932], [5.513, 8.406, 18.202], [8.808, 9.058, 16.326], [10.249, 1.687, 18.759], [3.977, 6.268, 14.521], [5.439, 0.879, 15.062], [6.973, 5.63, 17.276], [4.193, 5.039, 16.597], [9.975, 4.369, 15.375], [8.931, 0.725, 12.378], [3.993, 0.905, 15.479], [6.67, 9.155, 18.936], [9.756, 8.796, 18.601], [3.67, 2.196, 16.269], [9.78, 8.254, 17.151], [8.772, 3.593, 15.953], [8.761, 3.485, 20.755], [1.828, 5.59, 15.81], [1.017, 1.772, 17.915], [0.038, 5.531, 19.424], [3.519, 0.166, 21.117], [7.325, 0.416, 16.575], [9.454, 6.73, 17.134], [7.422, 4.179, 15.526], [3.269, 7.424, 16.64], [1.291, 0.456, 17.233]]}, "structure_after_r2SCAN": {"cell_angstrom": [10.5, 10.5, 30.0], "elements": "O Si O Si O O O Si Si Si Si O O O O O O O Si O O O O O O O O Si Si O O O Si Si Si Si O O O O O Si O Si Si O O Si O O O Si Si Si O O Si O O O O O O O O O O Si Si O O Si O O O Hf Hf O O O O Hf Hf O O Hf O O O Hf Hf O Hf O O O O O O Hf Hf Hf O Hf Hf O O O O O O O O O Hf Hf Hf O O O O Hf Hf O O O Hf O O Hf O Hf Hf O Hf O O O O Hf O O O O P P O O O O Nd O O O P O O O P P O O P O O Nd O O O O", "tags": "00011100100010000111001100100010110000110000111000011111110011111011111012211122112222122111112111222211121111111112222122222211112121212212222211111111111111111111111111", "positions_angstrom": [[5.39, 8.342, 5.828], [2.246, 3.444, 5.912], [2.34, 6.485, 7.896], [2.447, 9.945, 12.732], [9.005, 5.246, 10.564], [4.124, 8.005, 18.485], [1.194, 2.421, 5.194], [0.856, 8.887, 6.411], [7.975, 4.152, 9.993], [4.861, 2.137, 6.527], [2.404, 6.354, 6.267], [0.125, 1.775, 7.52], [9.434, 9.084, 10.616], [1.341, 10.381, 5.973], [5.27, 7.155, 8.144], [6.27, 3.005, 6.539], [5.158, 4.375, 8.387], [3.032, 4.068, 9.918], [1.689, 1.351, 10.782], [2.867, 4.285, 12.671], [3.773, 2.955, 5.62], [7.704, 4.504, 8.422], [5.634, 7.623, 16.362], [5.334, 4.149, 12.976], [3.962, 6.274, 5.898], [1.108, 8.76, 8.008], [2.521, 7.779, 10.171], [6.443, 4.4, 7.391], [5.823, 9.786, 6.442], [7.312, 9.922, 5.853], [7.458, 0.229, 10.26], [1.628, 7.661, 5.672], [4.117, 5.208, 12.994], [5.883, 3.288, 11.714], [0.986, 2.712, 8.5], [5.941, 8.342, 8.999], [6.418, 5.698, 6.399], [5.719, 9.681, 8.071], [2.795, 0.477, 11.535], [0.814, 9.662, 12.678], [4.353, 1.982, 8.078], [0.433, 1.247, 6.016], [5.031, 0.62, 5.968], [8.786, 10.09, 6.406], [10.131, 10.14, 11.641], [5.094, 8.383, 10.397], [3.333, 8.636, 12.473], [1.553, 7.498, 8.91], [9.752, 8.802, 6.143], [9.444, 0.815, 5.554], [1.853, 4.984, 5.577], [2.129, 4.081, 11.287], [10.488, 5.313, 10.0], [3.811, 7.774, 11.179], [0.35, 0.541, 10.528], [1.336, 2.703, 11.56], [7.941, 1.395, 11.286], [4.907, 2.633, 10.583], [0.121, 3.906, 9.147], [8.699, 10.322, 8.021], [7.52, 8.244, 9.229], [6.67, 4.42, 10.878], [4.24, 6.359, 11.862], [0.182, 6.715, 9.25], [2.042, 1.768, 9.295], [2.088, 3.343, 7.511], [1.09, 5.298, 11.165], [8.359, 9.619, 9.473], [4.285, 3.234, 9.183], [8.465, 2.62, 10.324], [6.792, 2.046, 12.218], [5.295, 6.881, 6.542], [4.389, 0.909, 19.164], [7.571, -0.818, 24.417], [7.243, 7.932, 22.604], [0.2, 3.925, 16.812], [6.22, 0.992, 19.809], [3.465, 5.622, 20.119], [10.012, -0.813, 24.366], [4.714, 7.938, 22.407], [8.784, 2.998, 17.133], [5.239, 4.47, 19.987], [0.88, 2.682, 22.892], [2.32, 2.681, 24.419], [4.761, 6.187, 24.366], [8.716, 4.432, 23.992], [1.006, 2.45, 20.784], [7.571, 2.682, 24.421], [1.993, 0.932, 22.605], [1.792, 4.305, 19.963], [8.842, 4.355, 20.328], [6.005, 2.773, 20.847], [3.606, 2.517, 17.791], [0.603, 7.334, 16.251], [2.321, -0.819, 24.418], [5.379, 3.233, 18.272], [8.829, -1.172, 20.294], [6.271, -0.81, 20.803], [7.243, 0.934, 22.605], [3.465, 4.432, 23.994], [3.466, 7.931, 23.992], [6.13, 2.684, 22.894], [7.13, 0.492, 18.231], [9.671, 0.706, 20.33], [7.263, 7.911, 20.378], [1.993, 7.932, 22.604], [2.042, 1.0, 18.571], [5.348, 5.874, 18.168], [0.893, 1.936, 16.651], [7.296, 4.592, 19.256], [1.682, 8.037, 19.061], [1.104, 6.318, 20.807], [3.478, 9.191, 15.986], [2.958, 0.163, 14.104], [2.792, 0.885, 20.484], [0.879, -0.818, 22.893], [8.717, 0.933, 23.994], [10.012, 2.688, 24.363], [9.966, 0.939, 22.408], [6.035, 6.326, 20.821], [7.571, 6.182, 24.418], [0.88, 6.182, 22.89], [8.716, 7.932, 23.993], [2.32, 6.181, 24.417], [9.964, 7.941, 22.407], [9.964, 4.441, 22.407], [3.141, 7.649, 20.404], [8.817, 6.558, 20.514], [2.027, 3.868, 18.021], [10.352, 7.901, 20.104], [1.993, 4.431, 22.604], [2.229, 8.154, 17.118], [6.13, 6.182, 22.893], [8.614, 0.965, 15.533], [6.13, -0.818, 22.892], [3.406, 3.036, 20.015], [7.243, 4.431, 22.606], [10.012, 6.187, 24.363], [0.785, -0.598, 20.786], [3.466, 0.931, 23.994], [4.715, 0.938, 22.41], [4.761, 2.686, 24.365], [4.761, -0.816, 24.365], [4.714, 4.441, 22.409], [3.077, 5.148, 15.752], [5.394, 7.354, 17.81], [8.656, 7.98, 15.965], [10.096, 0.675, 18.39], [3.798, 5.779, 14.487], [5.396, -0.12, 14.935], [6.862, 4.488, 16.944], [4.003, 4.029, 16.226], [9.826, 3.212, 15.014], [9.014, 0.642, 12.277], [3.95, -0.012, 15.323], [6.624, 8.027, 18.509], [9.645, 7.648, 18.228], [3.715, 1.184, 16.247], [9.654, 7.174, 16.751], [8.609, 2.476, 15.613], [8.573, 2.321, 20.431], [1.656, 4.668, 15.478], [0.872, 0.733, 17.558], [-0.156, 4.399, 19.063], [3.359, -0.942, 20.801], [7.222, -0.712, 16.34], [9.329, 5.651, 16.705], [7.27, 3.08, 15.189], [3.019, 6.33, 16.717], [1.099, -0.593, 16.886]]}, "notes_on_the_results": {"known_limit": "Where our DFT code holds a lanthanide's 4f shell in the core, it uses pslibrary's PAW files with an added f projector. That projector was set by agreement with VASP, so a repeat in VASP isn't wholly independent. "}, "run_times": ["melt and quench of 2 cells with the learned potential PET-MAD, 64 runs (170 atoms): 2,519 to 5,143 s each on 4 vCPUs (AMD EPYC, Intel Xeon).", "r²SCAN relaxation in our DFT code, 127 runs (170 atoms): 147 to 1,183 s each on 16 vCPUs (AMD EPYC, Intel Xeon).", "HSE06 single point in our DFT code, 4 runs (170 atoms): 701 to 963 s each on 16 vCPUs (Intel Xeon).", "r²SCAN relaxation in our DFT code (170 atoms): 905 s on 16 vCPUs (Intel Xeon)."]}